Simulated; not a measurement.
{"material": "amorphous SiO₂/largely crystalline HfO₂ with an oxide layer of 75% Nb and 25% Zr", "family": "dipole layers between amorphous silica and largely crystalline hafnia", "design": {"dopant": "Nb", "codopant": "Zr", "share": 25}, "added_cations_1e14_per_cm2": {"Nb": 5.44, "Zr": 1.81}, "method": "Learned potentials made this structure. NEP89 quenched the two films, and PET-MAD relaxed them, and then, with every mass set to 25 u, melted the middle of the stack at 5000 K, held it at 3200 K for 4.5 ps, cooled it to 1400 K in 9 ps and then to 100 K, and relaxed it. r²SCAN at 500 eV (PAW, Γ point, dipole correction) then relaxed it for up to 12 steps, towards 0.12 eV/Å. Atoms tagged 0 stayed where the potentials put them, and those tagged 2 moved as one body. The undoped stacks' and crystalline oxides' values were calculated beforehand in the DFT code, with the same PAW files. A threshold shift is the vacuum step of a blank, which is the same stack with a layer of HfO₂, less this stack's.", "check_against_measurements": "This method missed its check: for six elements, differences between mean shifts were 0.32 V off, where 0.25 was allowed and predicting no change gives 0.44. That supports a large change's direction, and not its size. The other quantities are unchecked. No measured shift was compared for Nb. No measured shift was compared for Zr.", "limits": "There is no silicon channel, gate metal or fixed charge, and the layer was put at the interface by hand. The potentials have no explicit long-range electrostatics. PET-MAD's energies favour large dipoles more than r²SCAN's do, so it probably exaggerates differences between layers. The slab's free faces can set its gap. The melt's height is fixed by an assumed volume for each oxide, which the added thickness mostly repeats.", "note": "This is one small glass. Its step scatters from glass to glass by 0.6 to 1.2 V, depending on the layer, so only the mean of many is a prediction. A state's shares are as the DFT code divides it among the atoms, and another division would give other shares.", "zero_of_the_shifts": "The blank only adds HfO₂ to HfO₂, which should shift nothing, yet its vacuum step lies 0.26 ± 0.05 V from that of the stack with no layer, for an unknown cause. So the zero of these shifts is unsure by about that much, and those from the blank were mostly more negative than the measured ones. This layer's mean shift is negative from the blank and positive from the stack with no layer, so the calculation doesn't show which way it moves a threshold.", "threshold_shift_of_all_cells_V": {"mean": -0.156, "standard_error": 0.06, "cells": 126, "mean_from_the_stack_with_no_layer": 0.112}, "left_out_of_the_mean_because": "the gap was under 0.2 eV", "r2SCAN": {"vacuum_step_hafnia_less_silica_eV": -3.234, "slab_gap_eV": 0.042, "highest_filled_state_shares": {"Si": 0.06, "O": 0.94, "Hf": 0.0, "Nb": 0.0, "Zr": 0.0}, "lowest_empty_state_shares": {"Si": 0.0, "O": 0.33, "Hf": 0.05, "Nb": 0.61, "Zr": 0.0}, "threshold_shift_V": 1.401, "largest_force_left_eV_per_angstrom": 0.108, "dopants": {"Nb": {"effective_coordination_number": 5.02, "oxygen_bond_angstrom": 1.938, "share_of_its_oxygens_on_Si": 0.31, "share_of_its_oxygens_on_Hf": 0.5}, "Zr": {"effective_coordination_number": 4.44, "oxygen_bond_angstrom": 2.013, "share_of_its_oxygens_on_Si": 0.2, "share_of_its_oxygens_on_Hf": 0.6}}, "Si_O_Si_bridges": 41, "oxygens_on_one_Si": 14, "O_O_bonds": 0}, "structure_from_the_learned_potentials": {"cell_angstrom": [10.5, 10.5, 30.0], "elements": "Si O O O O Si O Si O O O O O O O O Si O O O O Si Si O Si Si Si Si O O O O O O O O O Si O O O Si Si O O O Si O Si Si Si Si O O Si O O O O O O O Si Si O O Si Si O Si O O Hf O O O Hf O O Hf O Hf Hf Hf O O O Hf Hf Hf O O O O O O O O O O O Hf O Hf Hf O O O Hf Hf O Hf O Hf O O O O O Hf Hf O O O O O Hf O O O O Hf Hf O Hf O O O O O O O Hf Hf Nb O O Nb O O O O O O O O O O Nb Zr O O O O Nb Zr Nb O Nb O O", "tags": "111110011001101000000000011101110111111111001001100110110110101100000001212111111121211212121212122122221121111111212222212221112212211122221222111111111111111111111111111", "positions_angstrom": [[9.634, 6.224, 12.879], [8.397, 5.312, 12.329], [8.164, 1.623, 15.823], [3.79, 6.733, 11.289], [4.14, 0.025, 10.582], [8.188, 0.898, 6.955], [1.486, 5.811, 5.306], [2.714, 10.327, 11.281], [2.709, 4.319, 11.696], [5.612, 6.841, 7.302], [10.018, 4.666, 8.565], [8.626, 2.667, 11.464], [6.146, 0.926, 19.069], [2.063, 1.444, 7.926], [8.828, 9.08, 10.386], [3.98, 1.221, 5.977], [5.26, 0.381, 6.548], [0.76, 6.857, 7.621], [5.217, 0.581, 8.149], [10.128, 4.132, 6.059], [8.543, 2.496, 7.282], [6.962, 6.324, 8.101], [1.515, 7.2, 6.215], [6.756, 0.891, 6.143], [4.861, 9.972, 9.257], [3.177, 5.393, 10.58], [9.944, 1.751, 11.223], [1.305, 4.088, 12.415], [9.312, 0.175, 5.981], [6.315, 2.996, 8.998], [7.524, 3.272, 13.769], [2.673, 0.965, 12.462], [3.102, 7.544, 6.429], [0.436, 5.425, 12.307], [4.787, 8.513, 13.142], [5.827, 6.389, 17.372], [6.265, 9.414, 9.878], [3.498, 7.748, 12.503], [1.642, 10.423, 10.113], [10.32, 1.544, 9.633], [6.628, 5.628, 9.504], [5.893, 4.213, 9.893], [1.259, 4.335, 6.019], [4.125, 8.691, 8.564], [1.805, 5.766, 9.776], [7.865, 5.227, 7.236], [2.407, 1.551, 6.296], [3.781, 7.916, 16.123], [6.952, 2.301, 14.938], [0.943, 5.465, 8.442], [9.067, 4.085, 7.314], [7.722, 9.155, 9.226], [6.302, 3.977, 11.493], [0.387, 9.993, 7.845], [9.114, 9.275, 11.94], [0.944, 0.844, 19.209], [1.448, 0.438, 5.6], [9.898, 0.258, 11.98], [3.726, 5.237, 15.75], [7.754, 7.709, 8.534], [0.638, 2.687, 11.881], [8.077, 10.421, 8.3], [7.72, 3.811, 12.239], [1.095, 9.568, 16.078], [0.643, 8.482, 5.662], [5.111, 9.277, 6.224], [0.287, 9.986, 6.222], [4.492, 8.036, 7.107], [2.027, 2.975, 5.562], [0.948, 0.635, 8.846], [1.867, 4.512, 7.522], [2.486, 8.909, 12.007], [8.286, 9.691, 23.156], [8.213, 8.134, 19.223], [4.405, 9.684, 24.642], [1.334, 2.009, 17.049], [10.037, 0.92, 20.627], [1.053, 8.08, 15.534], [3.415, 0.625, 18.927], [1.977, 6.203, 19.222], [8.584, 0.858, 19.115], [4.657, 7.943, 20.557], [0.451, 0.93, 24.253], [1.98, 9.558, 19.421], [7.17, 0.942, 22.872], [8.559, 6.144, 20.868], [6.652, 8.6, 15.611], [5.702, 0.937, 24.266], [7.479, 5.981, 19.004], [3.043, 6.175, 23.161], [3.347, 9.682, 21.019], [1.596, 9.677, 24.68], [0.735, 7.907, 18.978], [4.405, 6.179, 24.643], [6.134, 4.221, 18.813], [1.597, 6.175, 24.68], [10.208, 10.303, 16.428], [6.85, 6.191, 24.694], [1.6, 2.676, 24.679], [3.57, 4.848, 18.836], [4.455, 4.435, 22.678], [0.453, 7.928, 24.257], [4.451, 0.932, 22.681], [0.452, 4.428, 24.256], [1.97, 2.609, 19.05], [8.57, 2.617, 21.061], [4.408, 2.687, 24.635], [5.843, 2.736, 20.837], [7.328, 2.614, 19.483], [9.879, 7.873, 20.531], [0.524, 9.576, 20.893], [4.652, 0.984, 20.528], [3.752, 2.622, 17.643], [10.032, 4.393, 20.571], [9.698, 0.942, 22.669], [3.331, 2.704, 20.739], [9.702, 7.936, 22.673], [4.455, 7.927, 22.684], [9.655, 9.691, 24.627], [5.702, 4.437, 24.268], [8.288, 6.191, 23.161], [3.312, 7.867, 19.068], [7.173, 7.939, 22.876], [6.851, 2.688, 24.688], [6.848, 9.689, 24.685], [8.549, 9.747, 21.074], [4.694, 4.521, 20.495], [5.93, 9.715, 20.937], [1.924, 0.927, 22.865], [9.656, 6.186, 24.634], [8.614, 6.322, 17.42], [8.286, 2.692, 23.157], [3.041, 9.678, 23.163], [0.597, 6.167, 20.759], [6.229, 9.624, 13.925], [0.604, 2.676, 20.778], [9.7, 4.439, 22.672], [1.929, 7.926, 22.871], [7.173, 4.444, 22.877], [1.925, 4.427, 22.866], [1.758, 3.674, 13.94], [9.658, 2.687, 24.629], [5.704, 7.935, 24.27], [3.041, 2.679, 23.158], [5.461, 8.179, 16.946], [0.949, 4.375, 18.999], [8.61, 4.235, 19.109], [2.108, 1.784, 14.033], [2.118, 9.748, 17.353], [9.782, 3.635, 16.445], [4.764, 10.258, 16.611], [2.076, 0.05, 15.15], [4.307, 4.641, 9.756], [6.104, 3.22, 15.985], [3.564, 1.969, 15.141], [9.723, 7.816, 12.452], [2.709, 6.86, 13.641], [1.446, 5.975, 16.966], [3.336, 0.84, 16.794], [9.999, 5.57, 16.352], [5.814, 8.724, 18.729], [6.146, 1.044, 14.281], [5.843, 6.301, 20.352], [9.698, 6.092, 14.497], [2.57, 6.689, 15.504], [4.834, 4.253, 17.084], [7.31, 9.834, 19.589], [3.329, 6.176, 21.017], [10.064, 1.771, 16.129], [7.787, 9.465, 12.851], [0.163, 1.681, 14.42]]}, "structure_after_r2SCAN": {"cell_angstrom": [10.5, 10.5, 30.0], "elements": "Si O O O O Si O Si O O O O O O O O Si O O O O Si Si O Si Si Si Si O O O O O O O O O Si O O O Si Si O O O Si O Si Si Si Si O O Si O O O O O O O Si Si O O Si Si O Si O O Hf O O O Hf O O Hf O Hf Hf Hf O O O Hf Hf Hf O O O O O O O O O O O Hf O Hf Hf O O O Hf Hf O Hf O Hf O O O O O Hf Hf O O O O O Hf O O O O Hf Hf O Hf O O O O O O O Hf Hf Nb O O Nb O O O O O O O O O O Nb Zr O O O O Nb Zr Nb O Nb O O", "tags": "111110011001101000000000011101110111111111001001100110110110101100000001212111111121211212121212122122221121111111212222212221112212211122221222111111111111111111111111111", "positions_angstrom": [[9.572, 6.072, 12.859], [8.301, 5.158, 12.428], [7.819, 1.497, 15.825], [3.802, 6.562, 11.316], [4.13, -0.003, 10.597], [8.188, 0.898, 6.955], [1.486, 5.811, 5.306], [2.7, 10.24, 11.26], [2.643, 4.177, 11.612], [5.612, 6.841, 7.302], [10.018, 4.666, 8.565], [8.588, 2.54, 11.558], [5.622, 0.728, 19.103], [2.063, 1.444, 7.926], [8.773, 9.042, 10.42], [3.98, 1.221, 5.977], [5.26, 0.381, 6.548], [0.76, 6.857, 7.621], [5.217, 0.581, 8.149], [10.128, 4.132, 6.059], [8.543, 2.496, 7.282], [6.962, 6.324, 8.101], [1.515, 7.2, 6.215], [6.756, 0.891, 6.143], [4.861, 9.972, 9.257], [3.176, 5.27, 10.53], [9.888, 1.622, 11.248], [1.253, 3.975, 12.352], [9.312, 0.175, 5.981], [6.4, 3.004, 8.896], [7.258, 3.12, 13.758], [2.598, 0.797, 12.515], [3.102, 7.544, 6.429], [0.342, 5.28, 12.211], [4.707, 8.373, 13.136], [5.437, 6.23, 17.35], [6.259, 9.414, 9.883], [3.434, 7.62, 12.454], [1.631, 10.404, 10.105], [10.283, 1.487, 9.66], [6.59, 5.634, 9.501], [5.912, 4.157, 9.799], [1.259, 4.335, 6.019], [4.125, 8.691, 8.564], [1.813, 5.745, 9.773], [7.865, 5.227, 7.236], [2.407, 1.551, 6.296], [3.386, 7.72, 16.106], [6.626, 2.178, 14.914], [0.943, 5.465, 8.442], [9.067, 4.085, 7.314], [7.708, 9.154, 9.216], [6.248, 3.892, 11.425], [0.387, 9.993, 7.845], [9.056, 9.164, 11.973], [0.39, 0.627, 19.188], [1.448, 0.438, 5.6], [9.869, 0.138, 12.026], [3.275, 5.086, 15.788], [7.754, 7.709, 8.534], [0.623, 2.506, 11.935], [8.077, 10.421, 8.3], [7.597, 3.673, 12.246], [0.737, 9.445, 15.994], [0.643, 8.482, 5.662], [5.111, 9.277, 6.224], [0.287, 9.986, 6.222], [4.492, 8.036, 7.107], [2.027, 2.975, 5.562], [0.948, 0.635, 8.846], [1.867, 4.512, 7.522], [2.464, 8.781, 11.898], [7.786, 9.485, 23.156], [7.706, 7.928, 19.227], [3.906, 9.478, 24.642], [0.928, 1.821, 17.091], [9.509, 0.704, 20.619], [0.743, 7.962, 15.438], [2.875, 0.476, 18.958], [1.49, 6.012, 19.17], [8.057, 0.645, 19.118], [4.153, 7.739, 20.55], [-0.048, 0.723, 24.253], [1.466, 9.366, 19.405], [6.671, 0.736, 22.873], [8.071, 5.934, 20.867], [6.33, 8.498, 15.659], [5.203, 0.731, 24.266], [7.009, 5.778, 18.961], [2.543, 5.969, 23.162], [2.837, 9.49, 21.016], [1.097, 9.471, 24.68], [0.215, 7.734, 18.965], [3.906, 5.972, 24.644], [5.658, 4.036, 18.805], [1.098, 5.968, 24.681], [9.828, 10.159, 16.261], [6.351, 5.984, 24.694], [1.101, 2.47, 24.68], [3.118, 4.703, 18.814], [3.956, 4.228, 22.679], [-0.046, 7.722, 24.257], [3.952, 0.726, 22.681], [-0.047, 4.221, 24.256], [1.461, 2.372, 19.079], [8.063, 2.407, 21.066], [3.909, 2.48, 24.636], [5.338, 2.556, 20.836], [6.822, 2.413, 19.49], [9.381, 7.672, 20.517], [0.023, 9.375, 20.898], [4.143, 0.796, 20.535], [3.352, 2.439, 17.687], [9.546, 4.199, 20.558], [9.199, 0.735, 22.669], [2.825, 2.511, 20.764], [9.203, 7.73, 22.674], [3.956, 7.721, 22.684], [9.156, 9.485, 24.627], [5.202, 4.231, 24.268], [7.789, 5.984, 23.162], [2.794, 7.684, 19.089], [6.674, 7.733, 22.876], [6.352, 2.482, 24.688], [6.348, 9.482, 24.686], [8.04, 9.54, 21.079], [4.202, 4.353, 20.474], [5.424, 9.5, 20.96], [1.425, 0.721, 22.865], [9.157, 5.979, 24.635], [8.212, 6.123, 17.43], [7.787, 2.485, 23.158], [2.542, 9.472, 23.163], [0.102, 5.976, 20.729], [6.12, 9.491, 13.911], [0.095, 2.459, 20.768], [9.2, 4.233, 22.673], [1.429, 7.72, 22.872], [6.673, 4.238, 22.878], [1.425, 4.22, 22.867], [1.664, 3.601, 13.898], [9.159, 2.481, 24.629], [5.204, 7.728, 24.271], [2.541, 2.473, 23.158], [5.059, 8.024, 16.907], [0.476, 4.167, 18.998], [8.127, 4.019, 19.109], [1.846, 1.677, 13.971], [1.676, 9.592, 17.331], [9.452, 3.497, 16.439], [4.35, 10.093, 16.678], [1.74, -0.056, 15.12], [4.296, 4.538, 9.694], [5.732, 3.078, 15.945], [3.215, 1.859, 15.201], [9.624, 7.67, 12.456], [2.585, 6.792, 13.598], [1.053, 5.89, 17.015], [2.928, 0.686, 16.805], [9.661, 5.418, 16.385], [5.292, 8.525, 18.731], [5.851, 0.891, 14.266], [5.353, 6.116, 20.333], [9.755, 5.915, 14.479], [2.161, 6.533, 15.401], [4.401, 4.052, 17.058], [6.782, 9.623, 19.598], [2.844, 5.971, 21.024], [9.718, 1.641, 16.071], [7.754, 9.365, 12.933], [-0.089, 1.671, 14.393]]}, "run_times": ["melt and quench of 2 cells with the learned potential PET-MAD, 64 runs (171 atoms): 4,089 to 6,558 s each on 4 vCPUs (AMD EPYC).", "r²SCAN relaxation, 128 runs (171 atoms): 105 to 1,025 s each on 16 vCPUs (AMD EPYC, Intel Xeon).", "HSE06 single point, 4 runs (171 atoms): 503 to 756 s each on 16 vCPUs (AMD EPYC)."]}